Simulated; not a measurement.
{"formula": "Ca3Ga8", "space_group": "Immm", "property": "plasma frequency and Fermi velocity", "method": {"name": "r²SCAN", "program": "The DFT code and BoltzTraP2 26.3.1", "known_error": "In our tests on 28 metals, its plasma frequencies missed the measured ones by 13% in the median and were mostly too high, most of all in the magnets Fe and FeSn, at 1.7 and 2.6 times the measured."}, "notes": ["BoltzTraP2 interpolated the bands from 2568 irreducible k-points. The sums over the Fermi surface are at 300 K, without spin–orbit coupling. The plasma frequency is Drude's, unscreened. All electrons are taken to have one mean free path λ, which isn't calculated. Correlations that make electrons heavier are left out."], "structure": {"cell": {"a": 4.256, "b": 4.312, "c": 25.494}, "sites": [["Ca", "2a", 0, 0, 0], ["Ca", "4j", 0.5, 0, 0.1449], ["Ga", "4i", 0, 0, 0.2498], ["Ga", "4i", 0, 0, 0.4519], ["Ga", "4j", 0.5, 0, 0.309], ["Ga", "4j", 0.5, 0, 0.4054]], "relaxed_in": "r²SCAN", "starting_structure": "a calculated one from the Materials Project"}, "values": {"plasma_frequency_eV": 4.34, "rms_fermi_velocity_1e5_m_per_s": 7.33, "resistivity_times_mean_free_path_1e-16_ohm_m2": 21.1, "lowest_plasma_frequency_eV": 1.69, "highest_plasma_frequency_eV": 5.28, "resistivity_times_mean_free_path_along_best_axis_1e-16_ohm_m2": 13.9, "resistivity_times_mean_free_path_along_worst_axis_1e-16_ohm_m2": 105}, "ground_state": {"method": "r²SCAN", "program": "dft", "energy_above_hull_meV_per_atom": 4, "magnetic_order": "none"}, "notes_on_the_results": {"notes": ["The plasma frequency is 5.28 eV along b, 5.08 along a and 1.69 along c, with a root mean square of 4.34.", "The resistivity times λ is 13.9 × 10⁻¹⁶ Ω m² along b, 16.6 along a and 105 along c, with a harmonic mean of 21.1."]}, "run_times": {"this_property": ["r²SCAN single point with band energies, 9 runs (11 atoms, 200 k-points): from 8 s (bands at 174 k-points) to 7.2 min (bands at 2,568 k-points) on 16 vCPUs, summing to 11 min.", "BoltzTraP2, band interpolation and Boltzmann transport, 5 runs (11 atoms, 6 bands): from 5 s (75 irreducible k-points) to 53 s (2,568 irreducible k-points) on 4 vCPUs (AMD EPYC), summing to 87 s.", "Together these used 3.0 vCPU-hours."]}}